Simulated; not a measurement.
{"formula": "SrPb5Te6", "space_group": "C2/m", "property": "orbital make-up of the electronic states", "method": {"name": "r²SCAN+rVV10, with Löwdin's projections of the states", "program": "our DFT code", "known_error": "In our tests on 61 crystals, our DFT code and VASP agreed within 0.05 eV on a centre and 1 point on a share nine times in ten, but another choice of orbitals often changes a share by 10 to 60% of itself, and typically moves a centre by 0.1 eV, or by 0.3 for an early metal's d and 0.7 for a metal's p."}, "notes": ["Our DFT code projects the states on free atoms' orbitals, made orthogonal by Löwdin's method, and our own script averages over energy, so counts and shares are approximate.", "A shell's centre is the mean energy of the middle 80% of its filled states, over all its element's atoms, and its marks are the means around their 10% and 90% points. Its count includes its share of the bonds, so a formally empty shell has one too.", "Energies are from the valence-band top, and states are counted down to −17 eV. A shell may have gaps between its marks, so its centre is a mean and needn't be a level. Weight in a distant band can pull a mark far out, and the centre too.", "The shares of the highest filled and the lowest empty state are means over any states that are degenerate with them. Those within 0.3 eV can differ, since a flatter band nearby can outweigh that state.", "The rest of the states lies in shells that aren't named, such as most elements' outer s, or in no orbital, as between the atoms. Most metals' empty p shells aren't projected on, so their neighbours' counts and shares take in part of that weight.", "The empty d shell of Sr is projected on for the shares, and not for the counts.", "The d shell of Sr is wide enough to take in part of the neighbours' states, so its weight in the filled states can be too high.", "These states are calculated without spin–orbit coupling, which would split Pb 6p and Te 5p, and could mix or swap the make-up of the band edges.", "The remaining notes are on the crystal's structure and ground state.", "Without spin–orbit coupling, the gap in r²SCAN+rVV10 of a compound of Pb, Bi or Po can be far wider than the real one, as it is in PbTe and Bi₂Te₃.", "With spin–orbit coupling a gap in r²SCAN+rVV10 is usually too narrow, so it needn't be nearer the real one than the gap without."], "values": {"filled_shells": {"Pb 6s": {"electrons_per_atom": 2.0, "centre_eV": -7.38, "lower_mark_eV": -9.8, "upper_mark_eV": -2.0}, "Pb 6p": {"electrons_per_atom": 1.8, "centre_eV": null, "lower_mark_eV": null, "upper_mark_eV": -1.2}, "Te 5s": {"electrons_per_atom": 1.8, "centre_eV": -10.41, "lower_mark_eV": -11.3, "upper_mark_eV": -7.7}, "Te 5p": {"electrons_per_atom": 4.6, "centre_eV": -1.74, "lower_mark_eV": -4.3, "upper_mark_eV": -0.5}}, "shares_within_0.3_eV_of_the_valence_band_top_percent": {"Te 5p": 74, "Pb 6s": 17, "Sr 4d": 4, "Pb 6p": 4, "Te 5s": 1, "the rest": 2}, "shares_within_0.3_eV_of_the_conduction_band_bottom_percent": {"Pb 6p": 75, "Te 5s": 15, "Te 5p": 5, "the rest": 5}, "shares_of_the_highest_filled_state_percent": {"Te 5p": 65, "Pb 6s": 24, "Sr 4d": 8, "Pb 6p": 1, "the rest": 1}, "shares_of_the_lowest_empty_state_percent": {"Pb 6p": 77, "Te 5s": 19, "Te 5p": 1, "the rest": 4}}, "structure": {"cell": {"a": 7.994, "b": 13.847, "c": 7.99, "beta": 109.46}, "sites": [["Sr", "2a", 0, 0, 0], ["Pb", "2d", 0, 0.5, 0.5], ["Pb", "4g", 0, 0.3333, 0], ["Pb", "4h", 0, 0.1658, 0.5], ["Te", "4i", 0.2538, 0, 0.7493], ["Te", "8j", 0.2473, 0.3313, 0.7477]], "relaxed_in": "r²SCAN+rVV10", "starting_structure": "a calculated one from the Alexandria database"}, "ground_state": {"method": "r²SCAN+rVV10", "program": "our DFT code", "energy_above_hull_meV_per_atom": 11, "magnetic_order": "none"}, "notes_on_the_results": {"notes": ["Part of Pb 6p lies far down, among the s bands, which pull its lower mark down to −9.9 eV, and can pull its centre too, which comes out at −3.11 eV, so neither is given as a value."]}, "run_times": {"this_property": ["Our DFT code, r²SCAN+rVV10 single point with density of states, 2 runs (12 atoms, 4×4×4 k-mesh, 648-point k-mesh for the density of states): 77 to 91 s each on 16 vCPUs (Intel Xeon).", "Of these, the runs added for the analysis of the shells (methods run: r²SCAN+rVV10) used 24 vCPU-minutes.", "Of these, the runs added for the analysis of the band edges (methods run: r²SCAN+rVV10) used 21 vCPU-minutes.", "A calculation may also rest on runs that weren't added for it."]}}